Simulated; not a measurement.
{"series": "Ca on Hf's site in different crystals", "what_changes": "the host, in order of its band gap", "about": "These values are gathered from the members' own records, and the series may have further members that aren't given here. A pair of members is compared in the methods that have both. The methods disagree on it if two put it in opposite orders, each by more than any stated margin, and it's otherwise too close to tell if one is within that margin. Signs are counted likewise. A percentage is null where the mean size is within the margin. Agreement between methods doesn't show that they're right.", "quantities": [{"quantity": "the donor level, at which it stops being positive, in eV below the conduction-band bottom", "methods_and_checks": ["Each member is one guest atom in a supercell at one k-point, corrected for the cell's size, and usually by a larger cell in r²SCAN, which in narrow gaps has four. With VASP its structures were searched for in PBEsol and relaxed in r²SCAN, with rVV10 where that is named. The hybrids HSE06 and DD-RSH-CAM, in our DFT code, start mainly from those and from each other's, and r²SCAN's levels are set against HSE06's band edges, so the three aren't independent. Spin–orbit coupling is left out. Where an element has several sites, members may be on different ones. A value that isn't settled is left out, and the members' own records have further doubts. On 104 measured levels r²SCAN was 14% of the gap off on average, which passed our mark. It missed on 3d metals on a site and in Ge. On 105 measured levels HSE06 was 13% of the gap off on average, which passed our mark. It missed on 3d metals on a site, on interstitials and in Ge. On 98 measured levels DD-RSH-CAM was 16% of the gap off on average, which passed our mark. It missed on 3d metals on a site, on interstitials, in Ge, on single acceptors, on interstitial hydrogen and on 3d metals. The tests of the method as it's run here weren't blind: the calculation, and our rules for which values count, were refined after results on those cases had been seen, though nothing was fitted to them. In earlier blind tests against measurement, all three passed our mark on hydrogen and missed it on single donors, and r²SCAN passed it on 3d metals and missed it on single acceptors. A level in the gap is never negative, so the tally of signs says nothing here."], "members": [{"member": "HfS2 (P-3m1)", "note": "None is counted, though there may be one, in r²SCAN+rVV10. It isn't settled in HSE06 and DD-RSH-CAM. At a charge of −1 the larger supercell gave no usable energy for its lowest state."}, {"member": "HfZrO4 (Cmmm)", "note": "It is (+1/−2) in HSE06. It is (+1/−1) in DD-RSH-CAM. None is counted, though there may be one, in r²SCAN.", "HSE06": 4.68, "DD-RSH-CAM": 5.16}, {"member": "HfZrO4 (P-1)", "note": "None is counted, though there may be one, in r²SCAN. It isn't settled in HSE06 and DD-RSH-CAM."}, {"member": "HfZrO4 (P2_1)", "note": "None is counted, though there may be one, in each method."}, {"member": "HfO2 (P2_1/c)", "note": "None is counted, though there may be one, in r²SCAN.", "HSE06": 4.94, "DD-RSH-CAM": 5.31}, {"member": "HfO2 (Pca2_1)", "note": "None is counted, though there may be one, in each method."}, {"member": "HfO2 (P4_2/nmc)", "note": "None is counted, though there may be one, in each method."}], "agreement": {"margin": 0.05, "DD-RSH-CAM against HSE06": {"on_each_member's_sign": {"agree": 2, "disagree": 0}, "on_each_pair's_order": {"agree": 1, "disagree": 0}, "mean_difference": 0.425, "mean_absolute_difference_as_percent_of_the_mean_size": 8.8, "mean_absolute_difference_in_changes_between_members_as_percent_of_their_mean_size": 42.3}}}, {"quantity": "the acceptor level, at which it turns negative, in eV above the valence-band top", "methods_and_checks": ["Each member is one guest atom in a supercell at one k-point, corrected for the cell's size, and usually by a larger cell in r²SCAN, which in narrow gaps has four. With VASP its structures were searched for in PBEsol and relaxed in r²SCAN, with rVV10 where that is named. The hybrids HSE06 and DD-RSH-CAM, in our DFT code, start mainly from those and from each other's, and r²SCAN's levels are set against HSE06's band edges, so the three aren't independent. Spin–orbit coupling is left out. Where an element has several sites, members may be on different ones. A value that isn't settled is left out, and the members' own records have further doubts. On 104 measured levels r²SCAN was 14% of the gap off on average, which passed our mark. It missed on 3d metals on a site and in Ge. On 105 measured levels HSE06 was 13% of the gap off on average, which passed our mark. It missed on 3d metals on a site, on interstitials and in Ge. On 98 measured levels DD-RSH-CAM was 16% of the gap off on average, which passed our mark. It missed on 3d metals on a site, on interstitials, in Ge, on single acceptors, on interstitial hydrogen and on 3d metals. The tests of the method as it's run here weren't blind: the calculation, and our rules for which values count, were refined after results on those cases had been seen, though nothing was fitted to them. In earlier blind tests against measurement, all three passed our mark on hydrogen and missed it on single donors, and r²SCAN passed it on 3d metals and missed it on single acceptors. A level in the gap is never negative, so the tally of signs says nothing here."], "members": [{"member": "HfS2 (P-3m1)", "note": "None is counted, though there may be one, in r²SCAN+rVV10. It isn't settled in HSE06 and DD-RSH-CAM. At a charge of −1 the larger supercell gave no usable energy for its lowest state."}, {"member": "HfZrO4 (Cmmm)", "note": "It is (+1/−2) in HSE06. It is (+1/−1) in DD-RSH-CAM. It isn't settled in r²SCAN.", "HSE06": 0.68, "DD-RSH-CAM": 1.36}, {"member": "HfZrO4 (P-1)", "note": "It is (0/−2) in HSE06 and DD-RSH-CAM. It rests on a trapped carrier's orbital in r²SCAN.", "r²SCAN": 1.08, "HSE06": 1.25, "DD-RSH-CAM": 1.95}, {"member": "HfZrO4 (P2_1)", "note": "It is (0/−2) in HSE06 and DD-RSH-CAM. It isn't settled in r²SCAN.", "HSE06": 1.12, "DD-RSH-CAM": 1.83}, {"member": "HfO2 (P2_1/c)", "note": "It is (0/−2) in HSE06 and DD-RSH-CAM. It isn't settled in r²SCAN.", "HSE06": 1.22, "DD-RSH-CAM": 1.95}, {"member": "HfO2 (Pca2_1)", "note": "It is (0/−2) in HSE06 and DD-RSH-CAM. It isn't settled in r²SCAN.", "HSE06": 1.11, "DD-RSH-CAM": 1.82}, {"member": "HfO2 (P4_2/nmc)", "note": "It is (0/−2) in each method.", "r²SCAN": 1.42, "HSE06": 1.57, "DD-RSH-CAM": 2.24}], "agreement": {"margin": 0.05, "all methods": {"on_each_member's_sign": {"agree": 6, "disagree": 0}, "on_each_pair's_order": {"agree": 13, "disagree": 0, "too_close_to_tell": 2}}, "DD-RSH-CAM against HSE06": {"on_each_member's_sign": {"agree": 6, "disagree": 0}, "on_each_pair's_order": {"agree": 13, "disagree": 0, "too_close_to_tell": 2}, "mean_difference": 0.7, "mean_absolute_difference_as_percent_of_the_mean_size": 60.4, "mean_absolute_difference_in_changes_between_members_as_percent_of_their_mean_size": 8.0}, "r²SCAN against HSE06": {"on_each_member's_sign": {"agree": 2, "disagree": 0}, "on_each_pair's_order": {"agree": 1, "disagree": 0}, "mean_difference": -0.16, "mean_absolute_difference_as_percent_of_the_mean_size": 11.3, "mean_absolute_difference_in_changes_between_members_as_percent_of_their_mean_size": 6.2}}}, {"quantity": "formation energy from the elements at 0 K, with the Fermi level in mid-gap, in eV", "methods_and_checks": ["The guest comes from its element at 0 K, and any atom that it replaces returns to its own, so no compound limits their chemical potentials. The Fermi level is in the middle of HSE06's gap, and each method has its own lowest charge there. The elements have r²SCAN's structures and magnetic orders in each method, but for weak moments and moves worth under 0.05 eV, and any change that r²SCAN found in a larger supercell is added in each. Unless it's noted otherwise, the r²SCAN and rev-vdW-DF2 values are VASP's, shifted by our DFT code's difference from it on single points in r²SCAN. The HSE06 value comes from the same code and supercells as its levels, with no dispersion forces. The rev-vdW-DF2 value comes from single points in VASP on r²SCAN's structures and spins, at each charge within 0.5 eV of the lowest in r²SCAN. HSE06's and rev-vdW-DF2's formation energies haven't been checked against measurements."], "members": [{"member": "HfS2 (P-3m1)", "note": "At a charge of −1 the larger supercell gave no usable energy for its lowest state.", "r²SCAN+rVV10": 1.68, "rev-vdW-DF2": 1.31}, {"member": "HfZrO4 (Cmmm)", "note": "HSE06's value rests on elemental Hf, and a hybrid is poorly suited to a metal with partly filled d bands.", "r²SCAN": 3.38, "HSE06": 3.52, "rev-vdW-DF2": 2.92}, {"member": "HfZrO4 (P-1)", "note": "HSE06's value rests on elemental Hf, and a hybrid is poorly suited to a metal with partly filled d bands. The shift of VASP's values is 0.23 eV downwards.", "r²SCAN": 3.72, "HSE06": 3.89, "rev-vdW-DF2": 3.25}, {"member": "HfZrO4 (P2_1)", "note": "HSE06's value rests on elemental Hf, and a hybrid is poorly suited to a metal with partly filled d bands. The shift of VASP's values is 0.22 eV downwards.", "r²SCAN": 3.21, "HSE06": 3.33, "rev-vdW-DF2": 2.75}, {"member": "HfO2 (P2_1/c)", "note": "HSE06's value rests on elemental Hf, and a hybrid is poorly suited to a metal with partly filled d bands.", "r²SCAN": 3.46, "HSE06": 3.7, "rev-vdW-DF2": 3.07}, {"member": "HfO2 (Pca2_1)", "note": "HSE06's value rests on elemental Hf, and a hybrid is poorly suited to a metal with partly filled d bands.", "r²SCAN": 2.88, "HSE06": 3.15, "rev-vdW-DF2": 2.55}, {"member": "HfO2 (P4_2/nmc)", "note": "HSE06's value rests on elemental Hf, and a hybrid is poorly suited to a metal with partly filled d bands.", "r²SCAN": 2.43, "HSE06": 2.74, "rev-vdW-DF2": 2.14}], "agreement": {"margin": 0.1, "all methods": {"on_each_member's_sign": {"agree": 7, "disagree": 0}, "on_each_pair's_order": {"agree": 14, "disagree": 0, "too_close_to_tell": 1}}, "r²SCAN against rev-vdW-DF2": {"on_each_member's_sign": {"agree": 6, "disagree": 0}, "on_each_pair's_order": {"agree": 14, "disagree": 0, "too_close_to_tell": 1}, "mean_difference": 0.4, "mean_absolute_difference_as_percent_of_the_mean_size": 14.4, "mean_absolute_difference_in_changes_between_members_as_percent_of_their_mean_size": 18.7}, "HSE06 against rev-vdW-DF2": {"on_each_member's_sign": {"agree": 6, "disagree": 0}, "on_each_pair's_order": {"agree": 15, "disagree": 0}, "mean_difference": 0.608, "mean_absolute_difference_as_percent_of_the_mean_size": 21.9, "mean_absolute_difference_in_changes_between_members_as_percent_of_their_mean_size": 5.4}}}]}